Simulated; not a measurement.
{"what": "Modifying a surface, as before an etch: OH replaced by Br, on hydroxylated monoclinic ZrO₂(001), with 7.5 bridging OH per nm²", "coverage": "1 exchange in the cell, which is 0.9 per nm², or 1/4 for each (1×1) cell of the unreconstructed face", "series": "The coverage changes, through 1, 2, 4, 6 and 8 in the cell.", "method": "Plane-wave PAW DFT in our DFT code, with a smooth cutoff centred on 570 eV, a Γ-centred 2×2 mesh, a dipole correction, and Gaussian smearing of 0.02 eV, extrapolated to zero. Slabs and gases were relaxed in r²SCAN+rVV10. RPBE, rev-vdW-DF2 and HSE06 are single points on the r²SCAN+rVV10 structures and lattice, and of those only rev-vdW-DF2 has dispersion. The cell keeps the untreated lattice, so a modified layer can be strained. Energies have no zero-point, thermal or spin–orbit terms, and none is a barrier. Each slab's energy had a search for lower electronic states, spin-polarised ones included (a lighter one in HSE06). Each gas is the lowest of a few shapes, in each functional's own lowest spin, which needn't be the measured ground state.", "starting_surface": "Zr₃₂H₁₆O₇₂, over 107.3 Å². The slab was cut from the bulk crystal, with 4 trilayers, of which the lowest is held. Water was split on it, at places that were sought with the learned potential PET-MAD and ranked in r²SCAN+rVV10. Its back has the same ending, which is held too.", "search": "Basin hopping with short anneals, on the learned potentials PET-MAD-XS and PET-MAD-S (1.6), which have no spin, tried 5,031 structures, with the added atoms on the surface, in its bonds and beneath it. The lowest structures on like materials and with other added elements were also tried here, first on a learned potential. The surface's own atoms could move, but none was added or lost beyond the exchange, which fixes only the net composition. A structure didn't count if a molecule had come off (but for a hydride that hydrogen bonds hold), if two like added atoms had bonded, if one lay among the held atoms, or if it stood over 6 Å above the starting top. DFT calculated 16 of them and relaxed 15, with PET-MAD-S choosing the optimiser's steps. The lowest in this cell needn't be the real surface's form, nor one that it can reach.", "known_errors": "This surface's values haven't been checked against measurements. On elemental metals, r²SCAN+rVV10 overbound 14 measured adatoms by a mean 12% of their bonds (0.41 eV), and RPBE erred by 5%. Against nine measured enthalpies of reactions among main-group gases, the bare electronic energies were off by a mean 2% (0.16 eV) in r²SCAN+rVV10, 8% in RPBE, 5% in rev-vdW-DF2 and 2% in HSE06. Against four of tungsten's fluorides, which also lack spin–orbit coupling, r²SCAN+rVV10 overbound by a mean 7% (0.9 eV). Removal energies haven't been checked against measurements, and aren't etch rates. They can jump by several eV between coverages, with how well the hole heals. Of about 1,600 whose remaining atoms another calculation also reached, a fifth were over 10% lower with the rest in its lowest known form. RPBE's removal energies can be far below the others'. In one test each on Si, TiN and HfO₂, relaxing the slabs in RPBE at its own volume raised them by 1, 5 and 19% (up to 0.65 eV), which closed under a fifth of that difference. A second search, twice as hard and from another seed, ended over 0.05 eV a cell above or below the first in 3 of 78 plain overlayers, and in 33 of 76 rebuilt layers. Those 33 differed by a median 3% of the mean reaction energy (0.04 eV), and four by over 10%. On the same structures and one k-point, VASP differed from our DFT code by a mean 0.7% in both 173 reaction energies (0.01 eV) and 100 removal energies (0.03 eV).", "lowest_structure_in_r²SCAN+rVV10": "The added atoms lie on the surface, and break none of its back bonds.", "reaction_energies_eV (negative is downhill)": [{"reaction": "OH(surface) + HBr(g) → Br(surface) + H₂O(g)", "mean_from_the_starting_surface": {"r²SCAN+rVV10": 0.02, "RPBE": 0.09, "rev-vdW-DF2": 0.05, "HSE06": 0.04}, "methods_on_its_sign": "too near zero to tell"}, {"reaction": "OH(surface) + 1/2 Br₂(g) → Br(surface) + 1/2 O₂(g) + 1/2 H₂(g)", "mean_from_the_starting_surface": {"r²SCAN+rVV10": 1.98, "RPBE": 1.98, "rev-vdW-DF2": 2.04, "HSE06": 2.11}, "methods_on_its_sign": "they agree"}], "the_modified_layer": {"about": "All in r²SCAN+rVV10, as means over each group. For the surface's own atoms, two numbers are the values before and after the modification. Bonds are judged by distance. A back bond joins two of the starting surface's atoms, other than H and terminal groups, and counts as broken once it's 25% longer or another atom has gone into it. ICOHP (more negative for a stronger covalent bond, and not a bond energy) and the bond order ICOBI come from our DFT code's own, still provisional projection, and compare only between bonds of the same elements. Bader's charges are left out where their basins are in doubt. Löwdin's depend on the projection, and show only trends.", "added_atoms": [{"atoms": "1 Br, bonded to 2 Zr", "height_over_those_Å": 2.18, "Bader_charge_e": -0.66, "Löwdin_charge_e": -0.36, "Br–Zr": {"length_Å": 2.858, "range_Å": [2.73, 2.99], "ICOHP_eV": -2.36, "ICOBI": 0.43}}], "lowest_and_highest_added_atom_over_the_starting_top_Å": [0.38, 0.38], "mean_distance_to_the_nearest_like_added_atom_Å": {"Br": 10.26}, "the_surface's_atoms": [{"atoms": "2 Zr, bonded to 1 Br of the added atoms", "rise_Å": 0.01, "Bader_charge_e": [2.66, 2.62], "change_of_Löwdin_charge_e": -0.07, "back_bonds_an_atom": {"before": 6.5, "kept": 5.5, "lost_in_the_exchange": 1.0}, "kept_back_bonds": {"to": "O", "length_Å": [2.139, 2.125], "ICOHP_eV": [-4.35, -4.48], "ICOBI": [0.578, 0.6]}}], "broken_back_bonds_in_the_cell": 0}, "levels_eV": {"about": "The edges are the highest filled and lowest empty levels on the mesh, from the vacuum over the top face. The whole slab's are often states of its untreated back, so the upper half's take only levels with a third or more of their weight above about the starting slab's middle, and can jump by 1 eV or more as a level crosses that share. They are a thin slab's, which may be surface states, and aren't the bulk's ionisation energy or electron affinity.", "edges": {"r²SCAN+rVV10": {"before": {"whole_slab": [-7.09, -2.69], "upper_half": [-7.09, -2.69]}, "after": {"whole_slab": [-6.75, -3.09], "upper_half": [-6.75, -3.09]}}, "HSE06": {"before": {"whole_slab": [-7.84, -2.32], "upper_half": [-7.84, -2.32]}, "after": {"whole_slab": [-7.31, -2.73], "upper_half": [-7.31, -2.73]}}}, "rise_of_the_vacuum_level_over_the_held_atoms'_potential": {"r²SCAN+rVV10": 0.4, "RPBE": 0.39, "rev-vdW-DF2": 0.37, "HSE06": 0.4}}, "other_structures": {"others_that_r²SCAN+rVV10_relaxed_to_within_0.01_to_0.2_eV_a_cell": 5, "some_with_other_sites_or_bonds (which needn't be the next lowest)": [{"r²SCAN+rVV10_energy_above_this_one_eV_a_cell": 0.0, "added_atoms": "1 Br bonded to 1 Zr. Broken bonds of the surface's own: 0."}, {"r²SCAN+rVV10_energy_above_this_one_eV_a_cell": 0.34, "added_atoms": "1 Br bonded to 1 Zr. Broken bonds of the surface's own: 1."}]}, "structure": {"about": "Relaxed in r²SCAN+rVV10, in Cartesian Å, and without its 76 deepest atoms.", "cell": [[10.255, 0.0, 0.0], [0.0, 10.464, 0.0], [0.0, 0.0, 31.0]], "added": ["Br 3.23 3.83 13.93"], "others": ["H 8.59 3.26 13.60", "H 8.61 8.49 13.56", "H 3.49 8.47 13.56", "O 8.09 9.15 13.10", "O 8.09 3.89 13.08", "O 2.97 9.12 13.07", "H 6.25 10.23 12.94", "H 6.28 4.94 12.93", "H 1.14 10.26 12.86", "H 1.15 5.05 12.86", "O 7.65 6.59 12.80", "O 7.62 1.33 12.78", "O 2.46 6.55 12.76", "O 2.37 1.24 12.73", "O 5.65 9.66 12.43", "O 0.51 9.66 12.41", "O 0.54 4.43 12.40", "O 5.76 4.51 12.24", "Zr 3.86 5.51 11.87", "Zr 8.93 5.45 11.86", "Zr 3.81 0.21 11.86", "Zr 8.93 0.21 11.86", "Zr 6.86 8.02 11.62", "Zr 1.68 2.74 11.62", "Zr 1.72 8.02 11.60", "Zr 6.86 2.77 11.59", "O 5.07 7.05 11.34", "O 5.09 1.75 11.32", "O 10.21 6.98 11.31", "O 10.20 1.76 11.30", "O 3.21 3.97 10.64", "O 8.35 9.20 10.51", "O 3.22 9.22 10.49", "O 8.36 3.97 10.49", "O 7.89 6.52 10.23", "O 7.90 1.29 10.21", "O 2.80 6.53 10.21", "O 2.77 1.30 10.21", "O 6.01 8.79 9.68", "O 0.90 3.52 9.67", "O 0.88 8.78 9.67", "O 6.02 3.53 9.66"]}, "beyond_DFT": {"method": "The RPA is exact exchange and the random-phase approximation's correlation on PBEsol's orbitals, in our DFT code, as single points without spin on the r²SCAN+rVV10 structures, and rSE adds renormalised single excitations. The slabs have one shifted k-point, or 2×2 where that needed a large correction, and 10 Å or more of vacuum, and the response a cutoff of 200 eV, with our DFT code's own corrections for the mesh and that cutoff. A 2×2 mesh moved three such energies by at most 2%, and six with large corrections by 1 to 22% (about 0.02 eV at most). 400 eV moved three on Si(100) by about 1%. These values haven't been checked against measurements.", "k_mesh": "1×1", "reaction": "OH(surface) + HBr(g) → Br(surface) + H₂O(g)", "mean_from_the_starting_surface_eV": {"RPA": 0.03, "RPA+rSE": 0.09}, "doubts": ["rSE may overbind on a metal with an empty d shell: against 13 measured adsorptions on TiO₂ it did so by a mean 29% (0.23 eV), where the plain RPA erred by 8%."]}, "run_times": ["r²SCAN+rVV10 relaxation of the starting surface in our DFT code, with other functionals' single points (120 atoms): 1,897 s on 16 vCPUs (Intel Xeon).", "r²SCAN+rVV10 relaxations of a gas in our DFT code, with other functionals' single points, 5 runs (2 to 3 atoms): 29 to 800 s each on 8 vCPUs (AMD EPYC).", "relaxations with the treatment undone, on the learned potential PET-MAD-S (1.6): 159 s on 16 vCPUs (Intel Xeon 6975P-C).", "HSE06 single points in our DFT code, from r²SCAN+rVV10's states (120 atoms): 1,622 s on 32 vCPUs (AMD EPYC 9755).", "basin hopping on the learned potentials PET-MAD-XS and PET-MAD-S (1.6), 2 runs (119 atoms): 1,553 to 1,599 s each on 16 vCPUs (AMD EPYC).", "r²SCAN+rVV10 relaxations of a coverage's candidates in our DFT code, with other functionals' single points (119 atoms): 1,952 s on 16 vCPUs (AMD EPYC).", "relaxations with a learned potential, and not DFT, 2 runs (119 atoms): 2 s each on one shared H100.", "a look for atoms to remove, on the learned potential PET-MAD-S (1.6): 1 s on 16 vCPUs (AMD EPYC).", "HSE06 single points in our DFT code, from r²SCAN+rVV10's states (119 atoms): 55 s on one H100.", "the RPA on PBEsol's orbitals, in our DFT code, 3 runs (3 to 120 atoms): 14 to 45 s each on one H100.", "the RPA on PBEsol's orbitals, in our DFT code (2 atoms): 13 s on one H200."]}